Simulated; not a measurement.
{"formula": "Zr6CrSb2", "space_group": "P-62m", "property": "plasma frequency and Fermi velocity", "method": {"name": "r²SCAN", "program": "The DFT code and BoltzTraP2 26.3.1", "known_error": "In our tests on 28 metals, its plasma frequencies missed the measured ones by 13% in the median and were mostly too high, most of all in the magnets Fe and FeSn, at 1.7 and 2.6 times the measured."}, "notes": ["BoltzTraP2 interpolated the bands from 255 irreducible k-points. The sums over the Fermi surface are at 300 K, without spin–orbit coupling. The plasma frequency is Drude's, unscreened. All electrons are taken to have one mean free path λ, which isn't calculated. Correlations that make electrons heavier are left out.", "These are the figures of the magnetic order that is given, and can change much with that order.", "The remaining notes are on the crystal's structure and ground state.", "r²SCAN puts the magnetic metals Cr, Fe and Co too low in energy beside many of their compounds, so one that has been made can seem unstable, most of all where that element is among its competing phases.", "r²SCAN can give a metal moments that are too large, or that the real one lacks, and can choose the wrong order."], "caution": "The crystal's structure or ground state is in some doubt; see the notes after the results.", "values": {"plasma_frequency_eV": 2.18, "rms_fermi_velocity_1e5_m_per_s": 2.33, "resistivity_times_mean_free_path_1e-16_ohm_m2": 25.9, "lowest_plasma_frequency_eV": 1.41, "highest_plasma_frequency_eV": 3.2, "resistivity_times_mean_free_path_along_best_axis_1e-16_ohm_m2": 12.5, "resistivity_times_mean_free_path_along_worst_axis_1e-16_ohm_m2": 56.4}, "structure": {"cell": {"a": 7.783, "c": 3.766}, "sites": [["Zr", "3f", 0.4016, 0, 0], ["Zr", "3g", 0.7559, 0, 0.5], ["Cr", "1a", 0, 0, 0], ["Sb", "2d", "1/3", "2/3", 0.5]], "relaxed_in": "r²SCAN", "starting_structure": "a calculated one from the Alexandria database"}, "ground_state": {"method": "r²SCAN", "program": "dft", "energy_above_hull_meV_per_atom": 28, "magnetic_order": "antiferromagnetic", "kind_of_order_is_decided_in_this_method": false}, "notes_on_the_results": {"notes": ["The plasma frequency is 1.41 eV in the ab plane and 3.20 along c, with a root mean square of 2.18. On their own k-mesh, these sums have 0.74 states per eV and atom at the Fermi level.", "The resistivity times λ is 56.4 × 10⁻¹⁶ Ω m² in the ab plane and 12.5 along c, with a harmonic mean of 25.9.", "The remaining notes are on the crystal's structure and ground state.", "The magnetic order is undecided, since the lowest states are too close to rank with confidence."]}, "run_times": {"this_property": ["r²SCAN single point with band energies, 5 runs (18 atoms, 312 k-points, spin-polarised): from 67 s (bands at 42 k-points) to 3.8 min (bands at 320 k-points) on 16 vCPUs (AMD EPYC), summing to 11 min.", "BoltzTraP2, band interpolation and Boltzmann transport, 3 runs (18 atoms, 26 bands): from 4 s (42 irreducible k-points) to 6 s (255 irreducible k-points) on 4 vCPUs (AMD EPYC), summing to 14 s.", "Together these used 2.9 vCPU-hours."]}}